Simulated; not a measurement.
{"formula": "C3H3O2Br", "space_group": "Cmc2_1", "property": "refractive index and optical absorption", "method": {"name": "r²SCAN+rVV10 by independent particles, moved to HSE06's gap, without excitons, local fields, phonons or spin–orbit coupling", "program": "dft", "known_error": "In our tests on three crystals of molecules or rare-gas atoms the refractive index was 6 to 9% too high, partly because their relaxed cells are denser than the measured ones."}, "notes": ["Local fields, which are strong in a molecule or a molecular ion, would lower the index most along its bonds, and can halve the birefringence, though they hardly changed a carbonate's.", "The onsets rest on HSE06's gap, which is too narrow in such crystals, and leave out excitons, which lower a real edge and so take back much of that error, or reverse it. In our two tests, that gap lay 0.3 and 0.4 eV above the measured edge of absorption.", "Coordinates of k are in the reciprocal axes of the conventional cell.", "The remaining notes are on the crystal's structure and ground state.", "In a crystal of molecules, the gap in r²SCAN+rVV10 was typically 35 to 45% narrower than by G₀W₀ in our tests."], "structure": {"cell": {"a": 6.16, "b": 10.655, "c": 6.343}, "sites": [["C", "4a", 0, 0.1377, 0], ["C", "4a", 0, 0.2152, 0.3519], ["C", "4a", 0, 0.2409, 0.1412], ["H", "4a", 0, 0.046, 0.0807], ["H", "4a", 0, 0.117, 0.3986], ["H", "4a", 0, 0.2536, 0.6414], ["O", "4a", 0, 0.1415, 0.805], ["O", "4a", 0, 0.299, 0.5009], ["Br", "4a", 0, 0.4061, 0.0363]], "relaxed_in": "r²SCAN+rVV10", "starting_structure": "a measured one from the Crystallography Open Database"}, "values": {"refractive_index_at_long_wavelengths": 1.83, "electronic_permittivity": 3.35, "refractive_index_at_589_nm": 1.89, "refractive_index_at_589_nm_by_polarisation": {"along a": 1.58, "along b": 1.85, "along c": 2.21}, "birefringence_at_long_wavelengths": 0.532, "birefringence_at_589_nm": 0.631, "abbe_number": 16, "onset_of_direct_absorption_at_1_per_μm_eV": 4.07, "onset_above_band_gap_eV": 0.06, "onset_of_direct_absorption_at_10_per_μm_eV": 4.07, "direct_absorption_at_589_nm_per_μm": 0, "efficiency_of_an_ideal_solar_cell_0.5_μm_thick_by_direct_absorption_percent": 0.0}, "ground_state": {"method": "r²SCAN+rVV10", "program": "dft", "energy_above_hull_meV_per_atom": 289, "magnetic_order": "none"}, "notes_on_the_results": {"notes": ["Every transition is moved up by 0.83 eV, which makes the least direct gap 4.07 eV, as in HSE06. The band gap in HSE06 is 4.01 eV, and without phonons nothing is absorbed between the two.", "The transition across r²SCAN+rVV10's least direct gap, at a point near k = (0, 0.33, 0), is allowed: its Kane energy 2|p|²/m is 1.31 eV, as a mean over polarisations (0.00 along a, 0.11 along b and 3.8 along c).", "The polarisations' onsets lie close together: their spread, from where one reaches 1 per μm to where all do, is 0.01 eV.", "Up to 11 eV, the mean ε₂, smoothed by 0.1 eV, has peaks of 5.4 at 4.5 eV, 2.5 at 6.6 eV, 3.3 at 7.1 eV and 3.8 at 9.5 eV."]}, "run_times": {"this_property": ["HSE06 single point with band energies (18 atoms, 3×3×3 k-mesh, bands at 7 k-points): 16 s on 16 vCPUs (Intel Xeon).", "r²SCAN+rVV10 single point with independent-particle optics (18 atoms, 96 k-points, 48-point k-mesh for the optics, 83 bands, k·p interpolation between the k-points): 58 s on 4 vCPUs (Intel Xeon).", "r²SCAN+rVV10 single point with independent-particle optics (18 atoms, 96 k-points, 1 k-point for the optics, 27 empty bands): 41 s on 4 vCPUs (Intel Xeon).", "Together these used 11 vCPU-minutes."]}}